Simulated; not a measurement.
{"formula": "Fe2NbIn", "space_group": "P4/mmm", "property": "altermagnetism and spin splitting", "method": {"name": "r²SCAN", "program": "dft", "known_error": "Its classing of a given order agreed with a second analysis for all 137 antiferromagnets in our tests, so it is as sure as the calculated order and structure."}, "notes": ["The remaining notes are on the crystal's structure and ground state.", "r²SCAN puts the magnetic metals Cr, Fe and Co too low in energy beside many of their compounds, so one that has been made can seem unstable, most of all where that element is among its competing phases.", "r²SCAN can give a metal moments that are too large, or that the real one lacks, and can choose the wrong order."], "structure": {"cell": {"a": 4.336, "c": 3.267}, "sites": [["Nb", "1a", 0, 0, 0], ["Fe", "2e", 0, 0.5, 0.5], ["In", "1c", 0.5, 0.5, 0]], "relaxed_in": "r²SCAN", "starting_structure": "a guess, made by putting other elements into a known structure and scaling its cell"}, "values": {"is_altermagnet": false, "largest_spin_moment_within_a_sphere_μB": 2.54, "best_other_order_less_best_altermagnet_meV_per_magnetic_atom": -126}, "ground_state": {"method": "r²SCAN", "program": "dft", "energy_above_hull_meV_per_atom": 148, "magnetic_order": "antiferromagnetic"}, "notes_on_the_results": {"notes": ["In the calculated order, spins are parallel out to 3.07 Å, and opposed in all of the Fe–Fe pairs at 3.27 Å and in none at 4.34 Å. The real crystal's pattern can be another.", "It isn't an altermagnet, since a translation takes one spin's atoms to the other's, which makes the two spins' bands the same at every k-point. Of the orders that were searched, the best altermagnet lies 126 meV per Fe higher. That compares the best order of each sort on the structure and k-points of the search's rougher runs, and so leaves out what each gains by relaxing."]}}